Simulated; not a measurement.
{"formula": "Y2AlSi", "space_group": "Pmc2_1", "property": "relaxed structure and formation energy", "method": {"name": "r²SCAN", "program": "dft", "known_error": "On alloys and other crystals with few anions or none in our tests, it missed measured formation enthalpies by 0.05 eV per atom and volumes by 1.5% on average. Its competing phases and elements may have used any of our builds. Put on one zero, their energies agreed within 0.13 meV per atom in nine of ten, but about one magnetic run in fifty ended in another state."}, "notes": ["A learned potential took the relaxation's first steps, and DFT finished it. No distortion of lower symmetry was looked for, except any that an order of spins or orbitals brings, so the crystal may be unstable against one.", "The hull is built from a list of measured and predicted phases of these elements, in the same method. Most of those were relaxed by a learned potential and then loosely by DFT, which in a few left the potential's cell as it was.", "In our tests the cohesive energies of 22 transition metals missed by 0.4 eV per atom on average, and a compound carries its elements' errors in proportion.", "The states at the Fermi level are averaged over about 0.1 eV.", "A label such as Y1 counts that element's sites, in the structure's order.", "The formation energy is relative to hcp Y (ferromagnetic in r²SCAN, unlike the real metal; the moments lower that metal by about 40 meV per Y atom), fcc Al and diamond Si."], "caution": "Some of these results are doubtful; see the notes after them.", "values": {"formation_energy_eV_per_atom": -0.731, "energy_above_hull_meV_per_atom": 8, "cohesive_energy_eV_per_atom": 4.86, "band_gap_eV": 0.0, "states_at_fermi_level_per_eV_per_atom": 0.39, "unenhanced_sommerfeld_coefficient_mJ_per_K2_per_mol_of_atoms": 0.92, "density_g_per_cm3": 4.12, "volume_Å3_per_atom": 23.45, "magnetic_order": "antiferromagnetic", "kind_of_order_is_decided_in_this_method": true, "net_moment_μB_per_formula_unit": 0.0, "dimensions_of_bonding": 3, "is_polar": true, "nearest_neighbours_Å": {"Al–Si": 2.53, "Y–Si": 3.03, "Y–Al": 3.05}, "neighbours": {"Y1": "4 Si (2 at 3.03 and 2 at 3.04 Å), 3 Al (1 at 3.12, 1 at 3.16 and 1 at 3.20 Å) and 6 Y (2 at 3.67 and 4 at 3.76 Å)", "Y2": "4 Al (2 at 3.05 and 2 at 3.06 Å), 3 Si (1 at 3.06, 1 at 3.19 and 1 at 3.21 Å) and 6 Y (2 at 3.67 and 4 at 3.76 Å)", "Al": "2 Si at 2.53 Å (104° apart) and 7 Y at 3.05 to 3.20 Å", "Si": "2 Al at 2.53 Å (104° apart) and 7 Y at 3.03 to 3.21 Å"}, "shortest_distances_of_other_pairs_Å": {"Al–Al": 3.99, "Si–Si": 3.99}, "lowest_mixture_of_other_formulas": [{"formula": "Y5Si3", "space_group": "P6_3/mcm", "share_of_atoms": 0.5, "formation_energy_eV_per_atom": -0.784, "structure_is_from": "the Materials Project"}, {"formula": "YAl2", "space_group": "Fd-3m", "share_of_atoms": 0.375, "formation_energy_eV_per_atom": -0.581, "structure_is_from": "the Materials Project"}, {"formula": "YSi", "space_group": "Cmcm", "share_of_atoms": 0.125, "formation_energy_eV_per_atom": -0.9, "structure_is_from": "the Materials Project"}], "energy_above_that_mixture_meV_per_atom": -8}, "structure": {"cell": {"a": 3.993, "b": 5.836, "c": 8.05}, "sites": [["Y", "2a", 0, 0.1291, 0], ["Y", "2b", 0.5, 0.3607, 0.3584], ["Al", "2a", 0, 0.3742, 0.6441], ["Si", "2b", 0.5, 0.1263, 0.7163]], "relaxed_in": "r²SCAN", "before_relaxation": {"source": "a guess, made by putting other elements into another crystal's structure, and relaxing or resizing it with learned potentials", "space_group": "Pmc2_1", "cell": {"a": 4.004, "b": 5.842, "c": 8.012}, "sites": [["Y", "2a", 0, 0.1245, 0], ["Y", "2b", 0.5, 0.3657, 0.3562], ["Al", "2a", 0, 0.3771, 0.6398], ["Si", "2b", 0.5, 0.1254, 0.7183]]}}, "notes_on_the_results": {"notes": ["The crystal lies 8 meV per atom above another structure of this formula, one built by analogy with a form of Pr₂AlSi, in space group Amm2. That structure has a formation energy of −0.738 eV per atom and 23.5 Å³ per atom, and is listed with 4 atoms in its primitive cell. On its own mesh of k-points, that structure's gap is zero in r²SCAN.", "The relaxed crystal is itself among the listed phases, one built by analogy with a form of Er₂AlSi.", "Only some starts reach its moments, and DFT often gives such a metal moments that the real one lacks, so this one's may not be real."]}, "run_times": {"relaxation_and_ground_state": ["The learned potential PET-MAD, first guess at the structure, which DFT may not use (8 atoms): 13 s on 4 vCPUs (AMD EPYC).", "r²SCAN single point, 11 runs (8 atoms): from 9 s (180 k-points, light settings) to 52 s (180 k-points, spin-polarised, light settings) on 4 vCPUs (AMD EPYC), summing to 5.5 min.", "r²SCAN single point, 3 runs (16 atoms, spin-polarised): from 13 s (108 k-points, light settings) to 30 s (270 k-points) on 16 vCPUs (AMD EPYC), summing to 56 s.", "r²SCAN relaxation, 2 runs (8 atoms, 210 k-points, spin-polarised, 5 steps): 29 to 40 s each on 16 vCPUs (AMD EPYC).", "r²SCAN single point with band energies (16 atoms, 270 k-points, bands at 126 k-points, spin-polarised): 47 s on 16 vCPUs (AMD EPYC).", "Together these used 69 vCPU-minutes."]}}